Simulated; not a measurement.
{"material": "amorphous Al₀.₆Hf₀.₄O₁.₇ on 4H-SiC", "family": "amorphous insulators on GaN and silicon carbide", "design": {"channel": "4H-SiC", "host": "Al", "guest": "Hf", "share": 0.4, "nitrogen": 0}, "what": "one cell of amorphous Al₀.₆Hf₀.₄O₁.₇", "formula": "Al24Hf16O68", "method": "Quenched from the melt with the learned potential PET-MAD, which also gave the vibrations, and relaxed with its cell in r²SCAN (our DFT code). The gap with vibrations is from one snapshot, so its difference from the gap at rest is noisy. A gap is at Γ. It passes over one filled level for every 20 anions, and up to as many empty ones that are spread over fewer than ten atoms. The optical permittivity is from r²SCAN in VASP.", "check_against_measurements": {"summary": "Barriers for holes were compared with 18 photoemission values from three groups, mostly of simple oxides on GaN. A change of insulator within one group's values was 0.63 eV off, against 1.03 eV for predicting no change, but among the metal oxides alone it was hardly better than predicting no change. Barriers for electrons failed the same check (1.6 eV off, no better than no change), and oxynitrides, the interface's own dipole and the other properties are unchecked.", "properties": {"barrier for holes": {"bar": "missed, with an error in a change of 0.63 eV, where 0.5 was allowed and predicting no change gives 1.03", "least_change_taken_as_resolved": "0.65 eV"}}, "failed": {"barrier for electrons": "an error in a change of 1.63 eV, against a bar of 0.50 and 1.60 for predicting no change"}}, "known_limit": "Against 12 measured cases on GaN and SiC, ten of this method's conduction edges were within about 0.8 eV, as often high as low. MgO's was about 3 eV too low, and that of an oxide of Al and Ti 1.5 eV too high. So a change in the barrier for electrons between insulators was no better than predicting none.", "caveats": ["By our own rule, a cell is partly crystallised if its cations' strongest Bragg peak is over half a perfect crystal's. Glassy ones have 0.15 to 0.4 of it, and some lie between.", "The hybrid's gaps of these glasses can miss those of real films by about 2 eV either way. Silica's is 9.9 eV against a measured 8.9 (Afanas'ev and Stesmans, 2000), and MgO's barriers on GaN are 2.3 eV for holes and 0.1 for electrons, against a measured 1.2 and 2.8 (Supardan and colleagues, 2019)."], "quench_ps": 14.1, "partly_crystallised": false, "density_g_cm3": 5.758, "optical_permittivity_zz": 3.24, "gap_ev": {"r2scan": 4.728, "hse06": 5.533, "dielectric_dependent_pbe0": 6.875, "dielectric_dependent_pbe0_with_vibrations": 6.473}, "cations": {"Al": {"anions_around": 4.292, "median_bond_angstrom": 1.798}, "Hf": {"anions_around": 6.562, "median_bond_angstrom": 2.111}}, "largest_force_left_ev_angstrom": 0.042, "structure_from_learned_potential": {"lattice_angstrom": [[10.991, 0.0, 0.0], [0.0, 10.991, 0.0], [0.0, 0.0, 10.991]], "sites_fractional": [["O", 0.6467, 0.678, 0.2312], ["O", 0.2808, 0.7656, 0.7699], ["O", 0.7414, 0.2036, 0.5826], ["O", 0.6097, 0.9653, 0.6046], ["O", 0.2254, 0.2008, 0.9152], ["O", 0.2863, 0.6353, 0.3197], ["Hf", 0.4144, 0.8087, 0.9365], ["Hf", 0.9769, 0.4885, 0.8195], ["Al", 0.6464, 0.859, 0.72], ["O", 0.8391, 0.8115, 0.2365], ["Al", 0.4878, 0.0375, 0.7014], ["O", 0.5343, 0.2797, 0.0218], ["O", 0.0709, 0.3213, 0.7467], ["Hf", 0.1504, 0.4051, 0.5913], ["Hf", 0.1299, 0.0471, 0.9703], ["O", 0.9507, 0.4265, 0.9897], ["Al", 0.2339, 0.3389, 0.8289], ["Hf", 0.3459, 0.2551, 0.0651], ["O", 0.0235, 0.6583, 0.9334], ["O", 0.6261, 0.4492, 0.8388], ["Al", 0.1414, 0.0425, 0.289], ["Al", 0.2551, 0.7222, 0.185], ["Al", 0.4631, 0.303, 0.3179], ["O", 0.9552, 0.352, 0.2156], ["O", 0.9597, 0.949, 0.9628], ["O", 0.2988, 0.6788, 0.0367], ["Al", 0.1642, 0.5854, 0.4089], ["O", 0.0933, 0.7296, 0.1779], ["O", 0.8492, 0.3678, 0.7186], ["O", 0.0354, 0.9246, 0.3394], ["Al", 0.5639, 0.1283, 0.9681], ["O", 0.3218, 0.0251, 0.6784], ["O", 0.0223, 0.1468, 0.3313], ["O", 0.7669, 0.7644, 0.4791], ["Hf", 0.9434, 0.2248, 0.6359], ["O", 0.4806, 0.8694, 0.0894], ["Al", 0.2503, 0.536, 0.976], ["O", 0.7931, 0.8986, 0.7705], ["O", 0.5635, 0.1463, 0.8029], ["Al", 0.379, 0.7607, 0.3947], ["O", 0.2606, 0.9306, 0.9196], ["O", 0.9777, 0.8121, 0.6716], ["O", 0.8631, 0.6267, 0.7657], ["Hf", 0.68, 0.8424, 0.338], ["Al", 0.0548, 0.3333, 0.0859], ["Al", 0.6412, 0.6552, 0.519], ["Al", 0.9393, 0.9683, 0.7037], ["O", 0.0281, 0.5334, 0.628], ["O", 0.2641, 0.0589, 0.3898], ["O", 0.3584, 0.3166, 0.4452], ["Hf", 0.2949, 0.1511, 0.5357], ["O", 0.7763, 0.0079, 0.3861], ["Al", 0.2296, 0.9189, 0.7601], ["Hf", 0.438, 0.4357, 0.5641], ["O", 0.1207, 0.2284, 0.5424], ["O", 0.4197, 0.0844, 0.0249], ["O", 0.1897, 0.2757, 0.1524], ["O", 0.6052, 0.2623, 0.388], ["O", 0.3254, 0.8445, 0.2667], ["O", 0.4781, 0.4317, 0.2292], ["O", 0.3368, 0.4032, 0.9488], ["O", 0.7687, 0.5491, 0.5459], ["Al", 0.0325, 0.6072, 0.0824], ["Al", 0.5659, 0.5908, 0.7861], ["O", 0.9473, 0.0485, 0.5634], ["O", 0.6912, 0.0529, 0.0248], ["O", 0.7498, 0.2705, 0.931], ["O", 0.5376, 0.7544, 0.4282], ["O", 0.7708, 0.7406, 0.9871], ["Hf", 0.8468, 0.1037, 0.9571], ["O", 0.1157, 0.4312, 0.4044], ["Al", 0.6075, 0.5186, 0.251], ["Hf", 0.4091, 0.9973, 0.1945], ["O", 0.3097, 0.7836, 0.5304], ["O", 0.7456, 0.4504, 0.3128], ["Hf", 0.6888, 0.2836, 0.7538], ["O", 0.5146, 0.6671, 0.9094], ["O", 0.592, 0.3733, 0.6244], ["O", 0.4352, 0.5734, 0.6875], ["O", 0.6969, 0.4783, 0.0999], ["Hf", 0.6279, 0.0954, 0.4686], ["O", 0.9068, 0.3195, 0.4727], ["O", 0.4121, 0.184, 0.2301], ["Al", 0.7744, 0.6989, 0.1355], ["O", 0.1714, 0.497, 0.8348], ["Hf", 0.911, 0.6685, 0.5829], ["O", 0.476, 0.1411, 0.5659], ["O", 0.897, 0.5962, 0.1665], ["O", 0.9976, 0.1817, 0.0269], ["O", 0.5582, 0.5221, 0.448], ["O", 0.0898, 0.9986, 0.7715], ["Al", 0.0198, 0.3079, 0.3557], ["Al", 0.9895, 0.7784, 0.2928], ["Hf", 0.7284, 0.3824, 0.4824], ["Al", 0.9325, 0.031, 0.4064], ["O", 0.6291, 0.7022, 0.6788], ["Al", 0.6443, 0.3853, 0.9855], ["O", 0.2028, 0.0195, 0.1435], ["O", 0.0272, 0.677, 0.4177], ["O", 0.5147, 0.9064, 0.8053], ["O", 0.3065, 0.3348, 0.6789], ["O", 0.1447, 0.4967, 0.0923], ["Hf", 0.8973, 0.778, 0.8751], ["Al", 0.3163, 0.6785, 0.6449], ["O", 0.5504, 0.9842, 0.3265], ["Al", 0.8362, 0.4485, 0.1785], ["O", 0.8755, 0.1188, 0.7752], ["O", 0.2594, 0.5517, 0.5468]]}, "structure_after_r2scan": {"lattice_angstrom": [[10.865, -0.023, -0.378], [-0.023, 11.043, -0.106], [-0.378, -0.106, 11.051]], "sites_fractional": [["O", 0.6388, 0.6664, 0.2159], ["O", 0.2805, 0.7733, 0.764], ["O", 0.7427, 0.2019, 0.584], ["O", 0.6103, 0.9662, 0.607], ["O", 0.2273, 0.2086, 0.9184], ["O", 0.2788, 0.6347, 0.3241], ["Hf", 0.4286, 0.8139, 0.9424], ["Hf", 0.9813, 0.4924, 0.8147], ["Al", 0.6451, 0.8616, 0.723], ["O", 0.8301, 0.803, 0.2345], ["Al", 0.4879, 0.0381, 0.6967], ["O", 0.5408, 0.2779, 0.0175], ["O", 0.0757, 0.3231, 0.7433], ["Hf", 0.1481, 0.4132, 0.5943], ["Hf", 0.1377, 0.0502, 0.9673], ["O", 0.9871, 0.4333, 0.9961], ["Al", 0.238, 0.3434, 0.8325], ["Hf", 0.3538, 0.2686, 0.0737], ["O", 0.0278, 0.6515, 0.935], ["O", 0.6367, 0.4509, 0.8404], ["Al", 0.1328, 0.0338, 0.2885], ["Al", 0.2439, 0.6985, 0.1733], ["Al", 0.4541, 0.3033, 0.3273], ["O", 0.9496, 0.3417, 0.2193], ["O", 0.9721, 0.9431, 0.9576], ["O", 0.3169, 0.6938, 0.0278], ["Al", 0.1597, 0.5852, 0.4078], ["O", 0.0809, 0.7321, 0.1732], ["O", 0.8504, 0.369, 0.7152], ["O", 0.0305, 0.9194, 0.3411], ["Al", 0.5576, 0.1256, 0.9668], ["O", 0.3191, 0.0325, 0.679], ["O", 0.0129, 0.1388, 0.3275], ["O", 0.7634, 0.762, 0.472], ["Hf", 0.9437, 0.2242, 0.6333], ["O", 0.4997, 0.8807, 0.0971], ["Al", 0.2609, 0.5492, 0.9733], ["O", 0.7924, 0.9094, 0.7855], ["O", 0.5634, 0.1474, 0.8027], ["Al", 0.3742, 0.7614, 0.3869], ["O", 0.2703, 0.9355, 0.9218], ["O", 0.9689, 0.8162, 0.6769], ["O", 0.8644, 0.6285, 0.7604], ["Hf", 0.6705, 0.8371, 0.3255], ["Al", 0.0403, 0.3107, 0.0899], ["Al", 0.6367, 0.6569, 0.5148], ["Al", 0.9382, 0.9719, 0.7057], ["O", 0.0236, 0.5354, 0.6311], ["O", 0.2566, 0.0572, 0.3951], ["O", 0.3531, 0.3197, 0.4487], ["Hf", 0.2911, 0.1559, 0.5372], ["O", 0.7693, 0.0016, 0.3841], ["Al", 0.2342, 0.9262, 0.7615], ["Hf", 0.4355, 0.4405, 0.5728], ["O", 0.1128, 0.2383, 0.5291], ["O", 0.4172, 0.092, 0.0314], ["O", 0.1908, 0.2922, 0.1451], ["O", 0.5997, 0.2596, 0.394], ["O", 0.3233, 0.8346, 0.2507], ["O", 0.4679, 0.418, 0.221], ["O", 0.3434, 0.4129, 0.9552], ["O", 0.7652, 0.5517, 0.546], ["Al", 0.0308, 0.5889, 0.0807], ["Al", 0.5796, 0.5963, 0.7902], ["O", 0.948, 0.0469, 0.563], ["O", 0.6906, 0.05, 0.018], ["O", 0.7612, 0.2667, 0.9308], ["O", 0.5365, 0.7486, 0.4131], ["O", 0.7836, 0.7322, 0.9857], ["Hf", 0.842, 0.0843, 0.9452], ["O", 0.1061, 0.4338, 0.4068], ["Al", 0.5994, 0.5095, 0.2311], ["Hf", 0.4006, 0.9959, 0.1927], ["O", 0.3282, 0.7877, 0.5287], ["O", 0.7318, 0.4505, 0.3205], ["Hf", 0.6948, 0.2777, 0.7536], ["O", 0.5364, 0.6796, 0.9106], ["O", 0.5911, 0.3683, 0.6275], ["O", 0.4381, 0.5776, 0.697], ["O", 0.6981, 0.4683, 0.1026], ["Hf", 0.6241, 0.0899, 0.469], ["O", 0.898, 0.3163, 0.4709], ["O", 0.4051, 0.1817, 0.2375], ["Al", 0.7702, 0.687, 0.1303], ["O", 0.177, 0.5023, 0.832], ["Hf", 0.9085, 0.6722, 0.5786], ["O", 0.4741, 0.1383, 0.5625], ["O", 0.8978, 0.5852, 0.17], ["O", 0.9925, 0.1691, 0.0251], ["O", 0.5444, 0.5205, 0.4592], ["O", 0.0932, 0.0065, 0.7719], ["Al", 0.0179, 0.2975, 0.368], ["Al", 0.986, 0.7731, 0.2886], ["Hf", 0.7216, 0.382, 0.4909], ["Al", 0.9283, 0.0249, 0.4052], ["O", 0.6311, 0.706, 0.6765], ["Al", 0.6532, 0.377, 0.9802], ["O", 0.197, 0.0225, 0.147], ["O", 0.0232, 0.6771, 0.4185], ["O", 0.5154, 0.9107, 0.8026], ["O", 0.3066, 0.3379, 0.6829], ["O", 0.1841, 0.5442, 0.1096], ["Hf", 0.9044, 0.7749, 0.8771], ["Al", 0.3242, 0.6873, 0.6436], ["O", 0.5395, 0.9805, 0.3319], ["Al", 0.832, 0.4461, 0.2038], ["O", 0.8756, 0.1227, 0.7703], ["O", 0.2546, 0.5589, 0.5511]]}, "run_times": ["r²SCAN and HSE06 on the channel's crystal in our DFT code (8 atoms): 8 s on 16 vCPUs (Intel Xeon).", "melt, quench and vibrations of the glass with PET-MAD, 6 runs (108 atoms): 1,012 to 2,528 s each on 4 vCPUs (AMD EPYC, Intel Xeon).", "r²SCAN relaxation of the glass in our DFT code, 6 runs (108 atoms): 90 to 277 s each on 16 vCPUs (AMD EPYC, Intel Xeon).", "levels of the glass in our DFT code, once with HSE06 and twice with dielectric-dependent PBE0, 6 runs (108 atoms): 257 to 540 s each on 16 vCPUs (AMD EPYC, Intel Xeon).", "melt and quench of the insulator on the channel with PET-MAD, 10 runs (288 atoms): 1,234 to 1,736 s each on 16 vCPUs (AMD EPYC).", "r²SCAN relaxation of the stack in our DFT code, 10 runs (384 atoms): 197 to 408 s each on 16 vCPUs (AMD EPYC, Intel Xeon)."]}